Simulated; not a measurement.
{"formula": "BiOI", "space_group": "P4/nmm", "property": "the band gap in LAK, TASK, mTASK or HLE17, semilocal stand-ins for a hybrid", "method": {"name": "a meta-GGA made for gaps, starting from the crystal as relaxed in r²SCAN+rVV10", "program": "VASP 6.6.1", "settings": {"functional": "mTASK"}, "run_in": "mTASK", "in_general": "Each meta-GGA is self-consistent on the ground state's structure and magnetic order, without spin–orbit coupling. In our tests against measured gaps, mean errors for s–p semiconductors and wide-gap insulators were: TASK +0.1 and −0.5 eV, mTASK +0.4 and +0.5, LAK −0.2 and −2.4, HLE17 −0.3 and −1.7, and r²SCAN −0.6 and −2.5. All were low for oxides with empty d shells, and TASK averaged −0.7 in oxides and fluorides. VASP gives the levels, and our own scripts find the band edges. Any check in GPAW calls Libxc through a wrapper of our own for LAK and HLE17, and makes some of its PAW files afresh.", "caveats": ["With Tl, Pb or Bi, mTASK's gaps lay 1.0 eV over the measured ones on average in our six tests, partly for want of spin–orbit coupling."]}, "notes": ["With Tl, Pb or Bi, mTASK's gaps lay 1.0 eV over the measured ones on average in our six tests, partly for want of spin–orbit coupling."], "structure": {"origin_choice": 2, "cell": {"a": 3.99, "c": 9.239}, "sites": [["Bi", "2c", 0.25, 0.25, 0.1319], ["O", "2a", 0.75, 0.25, 0], ["I", "2c", 0.25, 0.25, 0.6689]], "relaxed_in": "r²SCAN+rVV10", "starting_structure": "a measured one from the Crystallography Open Database"}, "values": {"band_gap_in_mTASK_in_eV": 2.76, "excess_of_the_least_direct_gap_over_the_band_gap_in_mTASK_in_eV": 0.28}, "notes_on_the_results": {"notes": ["Band gap in mTASK, by VASP, on the structure that r²SCAN+rVV10 gave: 2.76 eV, indirect, from a point near k = (0.42, 0, 0.5) to Z. The least direct gap is 3.04 eV, at Z. Here k is in the reciprocal axes of the conventional cell.", "Band gap in r²SCAN+rVV10 itself, by our DFT code in the ground state: 1.90 eV, indirect, from a point near k = (0.42, 0, 0.5) to Z."]}, "run_times": {"this_calculation": ["VASP, mTASK ground state and band-edge search (6 atoms, 64 k-points): 74 s on 16 vCPUs (AMD EPYC)."]}}